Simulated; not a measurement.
{"formula": "Cs3Sb2Br9", "space_group": "P-3m1", "property": "the gap and the moments in a hybrid functional", "method": {"name": "a hybrid functional, starting from the crystal as relaxed in r²SCAN+rVV10", "program": "dft", "settings": {"hybrid": "r2SCANh"}, "run_in": "r²SCANh", "as_run": ["The DFT code calculated the crystal as relaxed in r²SCAN+rVV10, with no atom moved, in r²SCANh, which has 10% exact exchange at every range, with the rest of exchange and correlation from r²SCAN."], "in_general": "Bands and any moments are made self-consistent in the hybrid from the ground state's magnetic order, with atoms held and without spin–orbit coupling. The less a crystal screens, the more exact exchange it needs. In our tests against 125 nonmagnetic solids' measured gaps, HSE06 was mostly nearer where PBE0 gave under 5 eV, which averaged 0.5 too wide. PBE0 was nearer above. Beyond 6.5 eV both fell short. The DFT code gives the levels and the moments, and our own scripts find the band edges among them."}, "notes": ["The DFT code calculated the crystal as relaxed in r²SCAN+rVV10, with no atom moved, in r²SCANh, which has 10% exact exchange at every range, with the rest of exchange and correlation from r²SCAN."], "values": {"band_gap_by_r²SCANh_in_eV": 2.47}, "structure": {"cell": {"a": 7.829, "c": 9.668}, "sites": [["Cs", "1a", 0, 0, 0], ["Cs", "2d", "1/3", "2/3", 0.3305], ["Sb", "2d", "1/3", "2/3", 0.8087], ["Br", "3e", 0.5, 0, 0], ["Br", "6i", 0.1676, 0.8324, 0.6602]], "relaxed_in": "r²SCAN+rVV10", "starting_structure": "a measured one from the Crystallography Open Database"}, "notes_on_the_results": {"notes": ["Band gap (r²SCANh): 2.47 eV, direct, at Γ. r²SCAN+rVV10's own gap is 2.01 eV, and direct."]}, "run_times": {"this_calculation": ["r²SCANh single point with band energies (14 atoms, 18 k-points, bands at 2 k-points): 30 s on 16 vCPUs (Intel Xeon)."]}}